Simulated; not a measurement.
{"step": "Pt(CH3)3(Cp)* → Pt(CH2)(CH3)2(Cp)* + H*", "covered_by": "H*, 4 in the cell, or 2.5 a nm²", "abbreviations": {"Cp": "cyclopentadienyl, C5H5"}, "face": "PtSi(011)", "about": "Part of a network of reactions for the thermal atomic layer deposition of PtSi on itself. The slab was cut from the crystal at rev-vdW-DF2's lattice (a = 5.657, b = 3.626, c = 5.967 Å), and is 8.2 Å thick, with its lowest 50% of atoms held and Si outermost. In rev-vdW-DF2 it had the lowest surface energy of 37 endings of 9 low-index faces that aren't polar, each in its smallest cell, at chemical potentials midway between those of the film's equilibria with its two neighbouring solids. In rev-vdW-DF2's tests of this slab with Cl, CO and an adatom, a finer k-mesh than the energies' moved an energy of adsorption by up to 0.02 eV (1.4%), and more held layers by 0.11 eV (9.7%), where the percentages are of those energies' mean size.", "method": "Plane-wave PAW DFT in our DFT code. rev-vdW-DF2 made the structures and vibrations, from starts that learned potentials proposed, and r²SCAN+rVV10, optB88-vdW and RPBE are single points on those structures. optB88-vdW is close kin to rev-vdW-DF2, so their agreement shows little. RPBE has no dispersion, so it binds large fragments too weakly, to the slab and to each other. A star marks what is adsorbed. Energies are electronic, with no zero-point energy unless they say so. PET-MAD ran with D3 dispersion. The slab is Pt48Si48, with its lowest 48 atoms held, in a cell of 1.58 nm² by 27.5 Å, with a dipole correction. Its k-mesh is 2×2 shifted for structures and 2×2 shifted for energies, which are extrapolated from a Gaussian smearing of 0.2 eV. Each energy had a search for lower electronic states. rev-vdW-DF2's also tested for a magnet, and the other methods have spin only where it found one. In a bond or a structure the slab's atoms are marked (s) and the layer's (l), and z is from the slab's highest atom under the layer alone. Atoms count as bonded within 1.22 times the sum of their covalent radii plus 0.1 Å, and hollows of different stacking aren't told apart. Wavenumbers are with the slab held still, so by the reduced mass the stretch of a bond to one of its atoms is too low, by up to about half where that atom is much the lighter. The layer is held still too, so the stretch of a heavy atom's bond to one of its light atoms can be several times too low. The layer's copies are spectators, and whatever the equation names is added to them. Every structure has that same count, which stay whole on the slab but are arranged anew, and its energy is taken against the layer alone, as its own search arranged it, which needn't be the lowest way. What is added can squeeze the spectators into the rest of a small cell, which can cost more than on a wide face at this coverage. Only a metal atom that is added, bare or in a complex, may bond to spectators, and not if one of its ligands is their like. Any other bond to one counts as another species, and so as another step. Whether such a layer would form, or last at a process's temperature, isn't tested here. Each reactant and product is at its lowest found, in a cell of its own with the whole layer. But Pt(CH3)3(Cp)* was sought by landing the free molecule, so a lower form may lie behind a barrier. A path may pass through such a form, and the values still count from the given one.", "the_layer_alone_in_rev-vdW-DF2": {"copies_by_their_bonds": {"H to 1 Si": 4}}, "search": "The learned potential PET-MAD began 18 scans and 40 guesses with the bonds half made, tried tops in 112 further arrangements of the spectators, and refined the lowest. DFT tried 3 of its lowest paths, and a lower one may exist. Moves between sites, of the spectators too, are taken to be faster than the step.", "known_errors": ["Against 15 barriers of small molecules on Ru, Rh, Ir and NiAl, derived from measurements (three are those of functionals that match molecular beams, one of them RPBE), the mean absolute error was 0.41 eV (46% of the mean size) in rev-vdW-DF2, 0.50 (55%) in r²SCAN+rVV10, 0.35 (39%) in optB88-vdW and 0.16 (18%) in RPBE. On average rev-vdW-DF2 put the 7 from the gas 0.56 eV (77%) too low, the 5 splittings on the surface 0.29 eV (31%) too low and the 3 recombinations 0.28 eV (22%) too high. In rev-vdW-DF2, 29 differences between them of over 0.2 eV (0.87 on average) were 58% off, and 86% had the right sign. So rev-vdW-DF2 missed our pass mark (0.2 eV and 25%, with differences under 50% off and 85% right in sign). RPBE met it. Trends between faces are barely tested. No measured case had a halogen, a precursor or a large ligand, or was on Mo or a silicide.", "In all 26 whole reactions that were checked against tabulated enthalpies (of metal halides, carbonyls and RuO₄), all four methods put the way from the gaseous precursor to the film too far uphill, by a mean 1.6 to 1.9 eV a molecule (47% to 57% of the mean size). Their spread doesn't show this error, and how it's shared among the steps is unknown.", "That check is of clean faces. Among spectators only two values were checked, water's binding among O on Ru and CO's barrier to burning among O on Rh (with 0.44 of a layer, against the measured 0.5), and the mean absolute error was 0.18 eV (20% of the mean size) in rev-vdW-DF2, 0.33 (37%) in r²SCAN+rVV10, 0.18 (21%) in optB88-vdW and 0.27 (30%) in RPBE. These are too few for a pass.", "A lower arrangement may exist. A fragment that is no step's reactant has seldom had such a start.", "Of 161 random states and tops on covered faces, a search twice as long from another seed found one lower by over 0.1 eV for 29 (18%), by 1.12 eV at most, and only a higher one for 25. It found one for 1 of the 2 that had none.", "In 14 random cases with no spin in the narrower cells, VASP's r²SCAN+rVV10 gave the saddles' heights over their two ends within 0.008 eV of this program's on average (1.0% of their mean size), and 0.04 eV at worst."], "outcome": "The top is a saddle that was converged on DFT's forces, with a negative curvature along its mode. DFT relaxations from its two sides gave the structures before and after it. Those could stop at 0.05 eV/Å, so either may be a shelf and no true minimum.", "top_above_the_reactants_eV": {"covered": {"rev-vdW-DF2": 0.96, "r²SCAN+rVV10": 0.99, "optB88-vdW": 0.99, "RPBE": 1.24, "range": "0.28 eV, 27% of their mean size (0.03 eV without RPBE)"}, "clean": {"r²SCAN+rVV10": 1.15, "optB88-vdW": 1.19, "RPBE": 1.34}}, "top_above_the_free_molecule_eV": {"covered": {"rev-vdW-DF2": 0.16, "r²SCAN+rVV10": -0.02, "optB88-vdW": 0.11, "RPBE": 1.43, "range": "1.45 eV, 337% of their mean size (0.18 eV without RPBE)", "signs": "too near zero to tell"}, "clean": {"r²SCAN+rVV10": 0.09, "optB88-vdW": 0.28, "RPBE": 1.46}}, "rise_of_the_top_from_the_clean_face_eV": {"r²SCAN+rVV10": -0.12, "optB88-vdW": -0.18, "RPBE": -0.03, "signs": "too near zero to tell"}, "rates": {"about": "By transition-state theory, at kT/h over the highest in free energy of the top and the two sides, with no tunnelling, diffusion or count of equivalent paths. Where two fragments meet, a constant is per site, and is to be multiplied by both coverages. The adsorbate's atoms vibrate harmonically on a rigid slab, with imaginary modes and those under 50 cm⁻¹ raised to that, which understates the entropy of what is loosely bound. They leave out the layer's own vibrations and the entropy of its arrangements. The products apart have no energy here, so no rise to them is counted.", "°C": [200, 300, 400], "forward": {"rev-vdW-DF2_zero_point_change_to_the_top_eV": -0.08, "rev-vdW-DF2_prefactor_over_the_top_at_300_°C_per_s": "5.6e+11", "log10_rate_constant_per_s": {"rev-vdW-DF2": [2.4, 4.0, 5.2], "r²SCAN+rVV10": [2.1, 3.7, 4.9], "optB88-vdW": [2.1, 3.7, 4.9], "RPBE": [-0.6, 1.6, 3.1], "range": [3.0, 2.4, 2.1], "range_without_RPBE": [0.3, 0.3, 0.3]}}, "from_the_gas": {"about": "Of an ideal gas that is trapped at every collision, and then either leaves or takes this step, on 15 sites a nm². It assumes a free way to where the path begins, which may be a ready hole in the layer, so the real chance may be orders of magnitude lower.", "collisions_per_site_and_s_at_10_Pa": [4600.0, 4200.0, 3900.0], "log10_chance_per_collision_if_the_way_in_is_free": {"rev-vdW-DF2": [-7.7, -7.4, -7.1], "r²SCAN+rVV10": [-5.8, -5.8, -5.7], "optB88-vdW": [-7.2, -6.9, -6.7], "RPBE": [-21.2, -18.5, -16.6], "range": [15.4, 12.7, 10.9], "range_without_RPBE": [1.9, 1.6, 1.4]}}}, "in_rev-vdW-DF2": {"apart": {"Pt(CH3)3(Cp)*": "C to 1 Si", "H*": "H to 1 Si"}, "along_the_path": {"before": {"eV_against_the_top_on_the_structures_mesh": -0.78, "parting_C6–H9_Å": 1.1, "bonded": "no bond to the slab"}, "top": {"eV_against_the_top_on_the_structures_mesh": 0.0, "parting_C6–H9_Å": 1.21, "bonded": "C to 1 Si; H to 1 Si"}, "after": {"eV_against_the_top_on_the_structures_mesh": -1.07, "parting_C6–H9_Å": 2.68, "bonded": "C to 1 Si; H to 1 Pt"}}, "at_the_top": {"bonds_to_the_slab_Å": {"C6–Si(s)": [2.14], "H9–Si(s)": [1.81]}, "own_bonds_Å": {"Pt1–C2": 2.09, "Pt1–C6": 2.15, "C6–H9": 1.21, "Pt1–C10": 2.08, "Pt1–C14": 2.35, "Pt1–C16": 2.4, "C14–C16": 1.42, "Pt1–C18": 2.37, "C16–C18": 1.43, "Pt1–C20": 2.28, "C18–C20": 1.43, "Pt1–C22": 2.26, "C14–C22": 1.44, "C20–C22": 1.44}, "bader_charge_e": -0.09, "bader_charges_e": {"Pt1": 0.48, "C2": -0.08, "C6": -0.56, "C10": -0.09, "C14": -0.09, "C16": -0.07, "C18": -0.1, "C20": -0.07, "C22": -0.09}, "work_function_eV": {"the_layer_alone": 4.96, "with_it": 3.94}, "wavenumbers_cm-1": "202i 24 36 50 53 57 95 129 149 153 165 221 232 241 255 280 286 383 445 521 531 558 562 690 779 786 787 810 815 825 831 840 855 858 893 900 985 1003 1041 1046 1104 1209 1230 1245 1259 1288 1328 1331 1388 1396 1399 1406 1418 1420 1427 1710 2904 2917 2947 3006 3026 3029 3040 3050 3108 3118 3140 3148 3157", "to_the_nearest_spectators_Å": ["C18–H(l) 3.11", "H7–H(l) 4.04", "H13–H(l) 4.05"], "structure_Å": "Pt1 0.00 0.00 3.16; C2 1.54 -0.36 4.53; H3 2.01 0.60 4.78; H4 2.29 -1.04 4.11; H5 1.10 -0.81 5.43; C6 1.68 0.20 1.83; H7 2.27 -0.73 1.85; H8 2.19 1.00 2.39; H9 2.11 0.70 0.82; C10 0.10 -2.07 2.93; H11 0.17 -2.54 3.92; H12 0.96 -2.36 2.31; H13 -0.82 -2.39 2.42; C14 -0.92 1.92 4.15; H15 -0.31 2.66 4.67; C16 -1.31 1.97 2.79; H17 -1.02 2.74 2.06; C18 -2.12 0.82 2.49; H19 -2.58 0.60 1.53; C20 -2.22 0.05 3.68; H21 -2.76 -0.88 3.79; C22 -1.47 0.72 4.71; H23 -1.37 0.38 5.74; Si(s) 0.54 0.27 0.03; H(l) -3.95 3.10 1.44; H(l) 5.66 -2.88 1.44; H(l) -2.78 -5.79 1.42"}}, "notes": ["In RPBE the reactant lies above the free molecule at this structure, so barriers and rates from that state mean little there."], "doubts": ["The barrier to getting through the layer from the gas has no estimate here, and may be what limits this step."], "run_times": ["a search for a fragment's layers with the learned potential PET-MAD (133 atoms): 5,691 s on 16 vCPUs (AMD EPYC).", "anneals by molecular dynamics, and relaxations with a learned potential, and not DFT (100 atoms): 104 s on one shared H100.", "relaxations with a learned potential, and not DFT (100 atoms): 1 s on one shared H100.", "rev-vdW-DF2 relaxation of a slab in our DFT code, 4 runs (100 atoms): 81 to 150 s each on 16 vCPUs (AMD EPYC).", "rev-vdW-DF2 single point on a slab in our DFT code, with a search for lower electronic states, 4 runs (100 to 123 atoms): 68 to 984 s each on 16 vCPUs (AMD EPYC, Intel Xeon).", "a search for a fragment's poses with the learned potential PET-MAD (119 atoms): 1,479 s on 16 vCPUs (Intel Xeon).", "a search for a step's saddles with the learned potential PET-MAD, 2 runs (119 to 123 atoms): 1,613 to 4,390 s each on 16 vCPUs (AMD EPYC, Intel Xeon).", "a search for a fragment's poses among spectators with the learned potential PET-MAD (123 atoms): 1,316 s on 16 vCPUs (Intel Xeon).", "rev-vdW-DF2 search for a saddle and its ends in our DFT code, with the learned potential PET-MAD choosing the steps (123 atoms): 4,201 s on 16 vCPUs (Intel Xeon).", "r²SCAN+rVV10 single point on a slab in our DFT code, with a search for lower electronic states, 2 runs (100 to 123 atoms): 440 to 543 s each on 16 vCPUs (Intel Xeon).", "optB88-vdW single point on a slab in our DFT code, with a search for lower electronic states, 2 runs (100 to 123 atoms): 57 to 212 s each on 16 vCPUs (AMD EPYC, Intel Xeon).", "RPBE single point on a slab in our DFT code, with a search for lower electronic states, 2 runs (100 to 123 atoms): 51 to 120 s each on 16 vCPUs (Intel Xeon).", "rev-vdW-DF2 force constants of an adsorbate by finite differences in our DFT code, 4 runs (123 atoms): 1,167 to 2,742 s each on 16 vCPUs (Intel Xeon)."]}